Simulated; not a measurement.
{"formula": "Pd2PtGe2", "space_group": "Cmc2_1", "property": "relaxed structure and formation energy", "method": {"name": "r²SCAN", "program": "our DFT code", "known_error": "On alloys and other crystals with few anions or none in our tests, it missed measured formation enthalpies by 0.05 eV per atom and volumes by 1.5% on average. Its competing phases and elements may have used any of our builds. Put on one zero, their energies agreed within 0.13 meV per atom in nine of ten, but about one magnetic run in fifty ended in another state."}, "notes": ["DFT took every step of the relaxation. No distortion of lower symmetry was looked for, except any that an order of spins or orbitals brings, so the crystal may be unstable against one.", "The values with spin–orbit coupling rest on a further run, with no atom moved. All the others leave it out. In our tests on six compounds, our DFT code and VASP differed by 0.01 eV per atom on average in the coupling's effect on the formation energy.", "The hull is built from a list of measured and predicted phases of these elements, in the same method. Most of those were relaxed by a learned potential and then loosely by DFT, which in a few left the potential's cell as it was.", "In our tests the cohesive energies of 22 transition metals missed by 0.4 eV per atom on average, and a compound carries its elements' errors in proportion.", "The states at the Fermi level are averaged over about 0.1 eV.", "A label such as Pd1 counts that element's sites, in the structure's order.", "The formation energy is relative to fcc Pd (ferromagnetic in r²SCAN, unlike the real metal; the moments lower that metal by about 10 meV per Pd atom), fcc Pt and diamond Ge.", "Our list of phases has no other structure of this formula, so none was compared."], "values": {"formation_energy_eV_per_atom": -0.407, "energy_above_hull_meV_per_atom": 94, "cohesive_energy_eV_per_atom": 4.74, "band_gap_eV": 0.0, "states_at_fermi_level_per_eV_per_atom": 0.3, "unenhanced_sommerfeld_coefficient_mJ_per_K2_per_mol_of_atoms": 0.71, "density_g_per_cm3": 11.5, "volume_Å3_per_atom": 15.97, "magnetic_order": "none", "formation_energy_with_spin_orbit_eV_per_atom": -0.391, "band_gap_with_spin_orbit_eV": 0.0, "states_at_fermi_level_with_spin_orbit_per_eV_per_atom": 0.3, "dimensions_of_bonding": 3, "is_polar": true, "nearest_neighbours_Å": {"Pd–Ge": 2.52, "Pt–Ge": 2.52}, "neighbours": {"Pd1": "5 Ge (3 at 2.52 and 2 at 2.58 Å), 2 Pd at 2.80 and 2.82 Å and 2 Pt at 2.95 Å", "Pd2": "5 Ge (2 at 2.54, 2 at 2.63 and 1 at 2.65 Å), 2 Pd at 2.80 and 2.82 Å and 3 Pt (1 at 2.84 and 2 at 2.90 Å)", "Pt": "5 Ge (4 at 2.52 to 2.63 and 1 at 3.06 Å) and 5 Pd (1 at 2.84, 2 at 2.90 and 2 at 2.95 Å)", "Ge1": "4 Pd (1 at 2.52, 2 at 2.63 and 1 at 2.65 Å) and 3 Pt (2 at 2.52 and 1 at 2.53 Å)", "Ge2": "6 Pd (2 at 2.52, 2 at 2.54 and 2 at 2.58 Å) and 2 Pt at 2.63 and 3.06 Å"}, "shortest_distances_of_other_pairs_Å": {"Ge–Ge": 3.25, "Pt–Pt": 3.77}, "lowest_mixture_of_other_formulas": [{"formula": "Pd2Ge", "space_group": "P-62m", "share_of_atoms": 0.6, "formation_energy_eV_per_atom": -0.522, "structure_is_from": "the Materials Project"}, {"formula": "PtGe", "space_group": "Pnma", "share_of_atoms": 0.4, "formation_energy_eV_per_atom": -0.471, "structure_is_from": "the Materials Project"}], "energy_above_that_mixture_meV_per_atom": 94}, "structure": {"cell": {"a": 3.773, "b": 13.887, "c": 6.098}, "sites": [["Pd", "4a", 0, 0.0362, 0], ["Pd", "4a", 0, 0.1581, 0.3664], ["Pt", "4a", 0, 0.353, 0.2277], ["Ge", "4a", 0, 0.2161, 0.9531], ["Ge", "4a", 0, 0.4596, 0.7879]], "relaxed_in": "r²SCAN", "before_relaxation": {"source": "a calculated one from the Alexandria database", "space_group": "Cmc2_1", "cell": {"a": 3.877, "b": 14.007, "c": 5.988}, "sites": [["Pd", "4a", 0, 0.0333, 0], ["Pd", "4a", 0, 0.1629, 0.3653], ["Pt", "4a", 0, 0.3579, 0.2247], ["Ge", "4a", 0, 0.2142, 0.9468], ["Ge", "4a", 0, 0.454, 0.7952]]}}, "notes_on_the_results": {"notes": ["No lower state came from starting with parallel or opposed spins."]}, "run_times": {"relaxation_and_ground_state": ["The learned potential PET-MAD, first guess at the structure, which DFT may not use (10 atoms): 13 s on 4 vCPUs (Intel Xeon).", "Our DFT code, r²SCAN single point, 14 runs (10 atoms): from 11 s (60 k-points, spin-polarised) to 32 s (600 k-points) on 4 vCPUs (AMD EPYC), summing to 4.3 min.", "Our DFT code, r²SCAN single point, 10 runs (spin-polarised, light settings): from 9 s (10 atoms, 240 k-points) to 37 s (20 atoms, 120 k-points) on 16 vCPUs, summing to 4.1 min.", "Our DFT code, r²SCAN relaxation, 4 runs (10 atoms): from 17 s (240 k-points, 6 steps) to 22 s (600 k-points, 5 steps) on 16 vCPUs (AMD EPYC), summing to 79 s.", "Our DFT code, r²SCAN relaxation (10 atoms, 120 k-points, 5 steps): 15 s on 4 vCPUs (AMD EPYC).", "Our DFT code, r²SCAN single point with band energies (10 atoms, 360 k-points, bands at 235 k-points): 26 s on 16 vCPUs (Intel Xeon).", "Our DFT code, r²SCAN single point with density of states (10 atoms, 144 k-points, 1,152-point k-mesh for the density of states): 12 s on 16 vCPUs (Intel Xeon).", "Our DFT code, r²SCAN+SOC single point with density of states (10 atoms, 144 k-points, 1,152-point k-mesh for the density of states): 89 s on 16 vCPUs (Intel Xeon).", "Together these used 2.3 vCPU-hours."]}}